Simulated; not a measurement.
{"formula": "ZrRhAu", "space_group": "I4mm", "property": "Bader charges", "method": {"name": "r²SCAN, with Bader's analysis of the density", "program": "our DFT code", "known_error": "In our tests on over 100 crystals, our DFT code's and VASP's mean charges of an element differed by 0.01 e in the median, and by about 0.3 e at most, in perchlorates, where our DFT code's match a calculation with all the electrons."}, "notes": ["A Bader charge is not an oxidation state: in a salt it's usually smaller, and in an alloy it also counts how the atoms share the space.", "Our own script averages the atoms' charges, and gives any maximum of the density on a bond between two like atoms of a non-metal or metalloid to those atoms.", "Electrons between the atoms, as in an electride, count as an atom's unless the density has a maximum there.", "The values leave out spin–orbit coupling."], "values": {"mean_charges_e": {"Zr": 1.75, "Rh": -0.84, "Au": -0.91}, "mean_basin_volumes_Å3": {"Zr": 12.7, "Rh": 19.0, "Au": 21.1}}, "structure": {"cell": {"a": 3.444, "c": 8.897}, "sites": [["Zr", "2a", 0, 0, 0], ["Rh", "2a", 0, 0, 0.3546], ["Au", "2a", 0, 0, 0.6756]], "relaxed_in": "r²SCAN", "starting_structure": "a calculated one from the Alexandria database"}, "ground_state": {"method": "r²SCAN", "program": "our DFT code", "energy_above_hull_meV_per_atom": 40, "magnetic_order": "none"}, "run_times": {"this_property": ["Our DFT code, r²SCAN single point with Bader charges (3 atoms, 4,000 k-points): 22 s on 4 vCPUs (AMD EPYC)."]}}